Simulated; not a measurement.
{"formula": "Y2Fe2Si2B", "space_group": "C2/m", "property": "plasma frequency and Fermi velocity", "method": {"name": "r²SCAN", "program": "The DFT code and BoltzTraP2 26.3.1", "known_error": "In our tests on 28 metals, its plasma frequencies missed the measured ones by 13% in the median and were mostly too high, most of all in the magnets Fe and FeSn, at 1.7 and 2.6 times the measured."}, "notes": ["BoltzTraP2 interpolated the bands from 1378 irreducible k-points. The sums over the Fermi surface are at 300 K, without spin–orbit coupling. The plasma frequency is Drude's, unscreened. All electrons are taken to have one mean free path λ, which isn't calculated. Correlations that make electrons heavier are left out.", "These are the figures of the magnetic order that is given, and can change much with that order.", "The remaining notes are on the crystal's structure and ground state.", "r²SCAN puts the magnetic metals Cr, Fe and Co too low in energy beside many of their compounds, so one that has been made can seem unstable, most of all where that element is among its competing phases.", "r²SCAN can give a metal moments that are too large, or that the real one lacks, and can choose the wrong order."], "structure": {"cell": {"a": 10.48, "b": 4.038, "c": 6.84, "beta": 129.22}, "sites": [["Y", "4i", 0.4404, 0, 0.1791], ["Fe", "4i", 0.2089, 0, 0.3159], ["Si", "4i", 0.1657, 0, 0.6059], ["B", "2a", 0, 0, 0]], "relaxed_in": "r²SCAN", "starting_structure": "a calculated one, made by putting other elements into a structure from the Materials Project or the Crystallography Open Database and relaxing it with the learned potential PET-OMat"}, "values": {"plasma_frequency_eV": 2.25, "rms_fermi_velocity_1e5_m_per_s": 3.01, "resistivity_times_mean_free_path_1e-16_ohm_m2": 33.8, "lowest_plasma_frequency_eV": 1.29, "highest_plasma_frequency_eV": 2.92, "resistivity_times_mean_free_path_along_best_axis_1e-16_ohm_m2": 20.2, "resistivity_times_mean_free_path_along_worst_axis_1e-16_ohm_m2": 92.1}, "ground_state": {"method": "r²SCAN", "program": "dft", "energy_above_hull_meV_per_atom": 46, "magnetic_order": "antiferromagnetic"}, "notes_on_the_results": {"notes": ["The plasma frequency is 2.92 eV along b, 2.22 at 3° from the normal to the bc plane and 1.29 at 3° from c, with a root mean square of 2.25. On their own k-mesh, these sums have 0.34 states per eV and atom at the Fermi level.", "The resistivity times λ is 20.2 × 10⁻¹⁶ Ω m² along b, 35.4 at 4° from the normal to the bc plane and 92.1 at 4° from c, with a harmonic mean of 33.8."]}, "run_times": {"this_property": ["r²SCAN single point with band energies, 6 runs (7 atoms, 768 k-points, spin-polarised): from 29 s (bands at 186 k-points) to 38 s (bands at 320 k-points) on 16 vCPUs (AMD EPYC), summing to 3.4 min.", "BoltzTraP2, band interpolation and Boltzmann transport, 3 runs (7 atoms, 8 bands): from 6 s (186 irreducible k-points) to 9 s (1,378 irreducible k-points) on 4 vCPUs (Intel Xeon), summing to 22 s.", "Together these used 56 vCPU-minutes."]}}